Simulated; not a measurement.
{"material": "amorphous SiO₂/largely crystalline HfO₂ with an oxide layer of 75% Ta and 25% Sr", "family": "dipole layers between amorphous silica and largely crystalline hafnia", "design": {"dopant": "Ta", "codopant": "Sr", "share": 25}, "added_cations_1e14_per_cm2": {"Sr": 1.81, "Ta": 5.44}, "method": "Learned potentials made this structure. NEP89 quenched the two films, and PET-MAD relaxed them, and then, with every mass set to 25 u, melted the middle of the stack at 5000 K, held it at 3200 K for 4.5 ps, cooled it to 1400 K in 9 ps and then to 100 K, and relaxed it. r²SCAN at 500 eV (PAW, Γ point, dipole correction) then relaxed it for up to 12 steps, towards 0.12 eV/Å. Atoms tagged 0 stayed where the potentials put them, and those tagged 2 moved as one body. The undoped stacks' and crystalline oxides' values were calculated beforehand in the DFT code, with the same PAW files. A threshold shift is the vacuum step of a blank, which is the same stack with a layer of HfO₂, less this stack's.", "check_against_measurements": "This method missed its check: for six elements, differences between mean shifts were 0.32 V off, where 0.25 was allowed and predicting no change gives 0.44. That supports a large change's direction, and not its size. The other quantities are unchecked. Measured with Sr alone, in other stacks: the most negative of five caps of unknown dose (Kirsch et al., Applied Physics Letters, 2008), whose shifts were 0.25 to 0.6 V in size (Sivasubramani et al., VLSI Symposium 2007).", "limits": "There is no silicon channel, gate metal or fixed charge, and the layer was put at the interface by hand. The potentials have no explicit long-range electrostatics. PET-MAD's energies favour large dipoles more than r²SCAN's do, so it probably exaggerates differences between layers. The slab's free faces can set its gap. The melt's height is fixed by an assumed volume for each oxide, which the added thickness mostly repeats.", "note": "This is one small glass. Its step scatters from glass to glass by 0.6 to 1.2 V, depending on the layer, so only the mean of many is a prediction. A state's shares are as the DFT code divides it among the atoms, and another division would give other shares.", "zero_of_the_shifts": "The blank only adds HfO₂ to HfO₂, which should shift nothing, yet its vacuum step lies 0.26 ± 0.05 V from that of the stack with no layer, for an unknown cause. So the zero of these shifts is unsure by about that much, and those from the blank were mostly more negative than the measured ones.", "threshold_shift_of_all_cells_V": {"mean": -0.465, "standard_error": 0.065, "cells": 127, "mean_from_the_stack_with_no_layer": -0.205}, "r2SCAN": {"vacuum_step_hafnia_less_silica_eV": -1.435, "slab_gap_eV": 4.344, "highest_filled_state_shares": {"Si": 0.0, "O": 0.95, "Hf": 0.05, "Ta": 0.0, "Sr": 0.0}, "lowest_empty_state_shares": {"Si": 0.0, "O": 0.37, "Hf": 0.15, "Ta": 0.46, "Sr": 0.02}, "threshold_shift_V": 0.03, "largest_force_left_eV_per_angstrom": 0.114, "dopants": {"Sr": {"effective_coordination_number": 4.09, "oxygen_bond_angstrom": 2.519, "share_of_its_oxygens_on_Si": 0.11, "share_of_its_oxygens_on_Hf": 0.44}, "Ta": {"effective_coordination_number": 4.53, "oxygen_bond_angstrom": 1.913, "share_of_its_oxygens_on_Si": 0.27, "share_of_its_oxygens_on_Hf": 0.27}}, "Si_O_Si_bridges": 45, "oxygens_on_one_Si": 6, "O_O_bonds": 0}, "structure_from_the_learned_potentials": {"cell_angstrom": [10.5, 10.5, 29.0], "elements": "Si O Si O O Si Si O Si O O O O Si O Si O O O O Si O Si O O Si Si Si O O O O Si O O Si O O O Si O O O Si O Si O O O O O O O Si Si O O O O O O O Si Si Si O Si O O Si O O O Hf O O O Hf Hf O Hf O O O O O O O O O O Hf O O O Hf O O O Hf O O O O O Hf O O O Hf O Hf O Hf Hf O Hf O O O O O Hf Hf O Hf Hf O O O Hf O Hf Hf O O Hf O O O Hf O Hf Hf Ta O Ta O Ta O O O Ta O O O O Sr O O Ta O O Sr Ta O O O O", "tags": "0000110001101111111110100001111010101101010011010100110011100000000011001221112122121221222111111121221122212212212212111222111122122112212221111111111111111111111111111", "positions_angstrom": [[4.75, 7.036, 8.349], [2.42, 5.132, 5.603], [0.911, 1.338, 5.868], [9.968, 1.146, 5.099], [8.12, 0.731, 11.709], [7.192, 5.545, 8.977], [4.015, 5.354, 5.981], [6.361, 6.863, 8.559], [9.177, 10.267, 5.532], [10.052, 7.46, 9.26], [5.469, 0.938, 11.558], [8.077, 5.046, 7.702], [1.876, 3.466, 12.549], [4.136, 0.662, 10.665], [6.081, 4.579, 9.696], [9.364, 8.143, 12.36], [2.658, 4.312, 10.123], [7.764, 7.942, 12.052], [4.527, 0.719, 9.086], [1.86, 8.738, 9.522], [1.622, 4.844, 9.032], [4.184, 5.686, 7.59], [3.045, 8.297, 10.578], [8.884, 2.545, 7.814], [4.571, 6.675, 5.192], [6.017, 2.934, 5.956], [1.333, 4.062, 6.196], [6.893, 1.55, 11.098], [1.523, 6.502, 14.459], [6.306, 5.668, 12.122], [3.599, 9.717, 11.106], [9.097, 10.41, 7.172], [9.792, 6.207, 10.268], [2.568, 8.235, 5.212], [3.034, 1.795, 10.949], [8.727, 3.839, 6.84], [9.951, 9.42, 11.548], [6.997, 1.348, 9.478], [7.56, 3.459, 5.751], [6.601, 7.089, 12.81], [10.188, 4.301, 6.203], [6.986, 3.095, 11.587], [1.618, 2.688, 5.362], [0.97, 7.788, 8.564], [1.817, 6.38, 8.554], [9.637, 0.467, 11.199], [4.386, 8.223, 7.288], [0.046, 1.49, 12.044], [6.209, 0.022, 7.208], [9.798, 0.743, 9.609], [0.701, 8.116, 7.03], [10.209, 9.089, 5.011], [0.16, 4.911, 9.789], [2.985, 3.365, 11.394], [6.171, 10.5, 5.578], [0.667, 1.459, 7.468], [8.243, 5.823, 10.162], [4.494, 3.822, 11.799], [4.167, 7.432, 9.788], [5.818, 1.536, 5.116], [7.659, 10.104, 5.002], [1.819, 3.884, 7.718], [4.148, 8.184, 5.666], [5.887, 1.155, 8.317], [1.2, 8.951, 5.726], [4.926, 4.071, 5.563], [9.696, 1.158, 8.058], [5.078, 9.391, 5.076], [10.057, 6.754, 11.787], [5.948, 4.321, 11.306], [1.77, 10.483, 5.738], [5.759, 2.565, 7.526], [7.144, 9.592, 18.537], [4.336, 2.519, 23.574], [0.335, 9.523, 21.986], [9.451, 4.371, 20.194], [3.311, 4.348, 16.537], [5.522, 9.519, 19.862], [7.001, 7.769, 22.471], [2.687, 1.645, 14.205], [4.338, 6.018, 23.573], [3.192, 0.77, 23.996], [9.222, 2.692, 18.351], [5.634, 7.768, 23.943], [4.09, 9.466, 18.386], [0.337, 6.021, 21.985], [5.586, 9.522, 21.987], [9.502, 7.892, 19.604], [0.382, 4.269, 23.94], [8.111, 2.519, 22.182], [8.114, 6.02, 22.18], [0.124, 2.554, 19.847], [7.485, 9.738, 14.658], [4.006, 2.366, 18.266], [4.215, 4.341, 19.86], [5.411, 6.074, 19.855], [6.666, 2.576, 18.24], [1.488, 0.774, 20.339], [8.442, 4.27, 23.993], [0.135, 6.035, 19.754], [5.583, 2.521, 21.987], [3.194, 7.77, 23.995], [6.006, 4.675, 16.073], [9.287, 8.37, 16.645], [0.332, 2.518, 21.983], [9.587, 2.518, 23.57], [3.191, 4.27, 23.998], [2.394, 9.054, 14.055], [5.633, 4.268, 23.943], [9.59, 9.518, 23.574], [6.755, 0.881, 20.296], [9.586, 6.018, 23.571], [0.385, 0.77, 23.942], [8.048, 4.306, 18.757], [1.75, 4.27, 22.47], [2.864, 9.52, 22.183], [2.719, 4.162, 18.509], [5.586, 6.019, 21.986], [6.743, 7.746, 20.262], [1.48, 7.711, 20.365], [1.45, 4.271, 20.271], [8.444, 0.771, 23.998], [4.338, 9.52, 23.572], [7.0, 0.77, 22.472], [7.079, 6.967, 14.377], [0.202, 9.477, 19.934], [7.952, 7.677, 18.189], [1.518, 2.505, 18.409], [2.861, 2.52, 22.185], [2.864, 6.018, 22.183], [5.338, 2.494, 19.864], [5.634, 0.771, 23.945], [1.75, 0.769, 22.468], [2.86, 7.807, 18.764], [4.26, 0.739, 20.159], [8.112, 9.52, 22.19], [1.752, 7.77, 22.469], [4.203, 7.728, 20.225], [8.443, 7.767, 23.997], [0.384, 7.771, 23.942], [7.0, 4.27, 22.469], [6.718, 4.233, 20.339], [2.802, 0.688, 18.698], [7.999, 0.98, 18.484], [4.534, 5.715, 16.078], [6.5, 7.93, 16.685], [0.812, 2.204, 13.64], [5.284, 8.028, 13.132], [9.255, 9.799, 15.357], [8.636, 0.525, 16.663], [2.611, 0.451, 16.666], [4.151, 7.716, 15.504], [5.999, 8.562, 15.046], [1.646, 6.036, 18.376], [9.297, 5.827, 18.047], [4.067, 5.627, 14.212], [4.931, 10.361, 15.1], [9.846, 6.062, 15.234], [2.645, 7.377, 11.853], [1.519, 9.412, 18.458], [3.065, 0.004, 14.974], [10.394, 3.461, 14.495], [9.667, 8.307, 13.94], [5.061, 2.477, 16.107], [3.0, 7.183, 13.75], [0.117, 0.495, 14.66], [4.214, 6.372, 18.011], [9.528, 0.611, 19.75], [6.832, 5.96, 18.429]]}, "structure_after_r2SCAN": {"cell_angstrom": [10.5, 10.5, 29.0], "elements": "Si O Si O O Si Si O Si O O O O Si O Si O O O O Si O Si O O Si Si Si O O O O Si O O Si O O O Si O O O Si O Si O O O O O O O Si Si O O O O O O O Si Si Si O Si O O Si O O O Hf O O O Hf Hf O Hf O O O O O O O O O O Hf O O O Hf O O O Hf O O O O O Hf O O O Hf O Hf O Hf Hf O Hf O O O O O Hf Hf O Hf Hf O O O Hf O Hf Hf O O Hf O O O Hf O Hf Hf Ta O Ta O Ta O O O Ta O O O O Sr O O Ta O O Sr Ta O O O O", "tags": "0000110001101111111110100001111010101101010011010100110011100000000011001221112122121221222111111121221122212212212212111222111122122112212221111111111111111111111111111", "positions_angstrom": [[4.75, 7.036, 8.349], [2.42, 5.132, 5.603], [0.911, 1.338, 5.868], [9.968, 1.146, 5.099], [8.116, 0.717, 11.703], [7.198, 5.542, 8.97], [4.015, 5.354, 5.981], [6.361, 6.863, 8.559], [9.177, 10.267, 5.532], [10.037, 7.431, 9.211], [5.454, 0.962, 11.553], [8.077, 5.046, 7.702], [1.898, 3.558, 12.451], [4.126, 0.692, 10.644], [6.109, 4.552, 9.678], [9.465, 8.101, 12.32], [2.732, 4.388, 10.069], [7.866, 7.904, 12.068], [4.531, 0.705, 9.075], [1.834, 8.7, 9.583], [1.646, 4.86, 9.006], [4.184, 5.686, 7.59], [3.065, 8.311, 10.612], [8.884, 2.545, 7.814], [4.571, 6.675, 5.192], [6.017, 2.934, 5.956], [1.333, 4.062, 6.196], [6.892, 1.548, 11.097], [1.935, 6.374, 14.525], [6.379, 5.689, 12.06], [3.569, 9.763, 11.105], [9.097, 10.41, 7.172], [9.811, 6.175, 10.22], [2.568, 8.235, 5.212], [3.049, 1.86, 10.874], [8.727, 3.839, 6.84], [9.984, 9.423, 11.536], [6.99, 1.368, 9.481], [7.56, 3.459, 5.751], [6.658, 7.089, 12.789], [10.188, 4.301, 6.203], [6.999, 3.086, 11.62], [1.618, 2.688, 5.362], [0.97, 7.788, 8.564], [1.824, 6.392, 8.526], [9.63, 0.457, 11.18], [4.386, 8.223, 7.288], [0.053, 1.524, 11.962], [6.209, 0.022, 7.208], [9.779, 0.72, 9.595], [0.701, 8.116, 7.03], [10.209, 9.089, 5.011], [0.184, 4.883, 9.754], [3.032, 3.424, 11.323], [6.171, 10.5, 5.578], [0.667, 1.459, 7.468], [8.262, 5.801, 10.148], [4.526, 3.857, 11.767], [4.166, 7.45, 9.784], [5.818, 1.536, 5.116], [7.659, 10.104, 5.002], [1.819, 3.884, 7.718], [4.148, 8.184, 5.666], [5.887, 1.155, 8.317], [1.2, 8.951, 5.726], [4.926, 4.071, 5.563], [9.696, 1.158, 8.058], [5.078, 9.391, 5.076], [10.147, 6.725, 11.72], [5.988, 4.33, 11.291], [1.77, 10.483, 5.738], [5.759, 2.565, 7.526], [7.912, 9.598, 18.434], [5.125, 2.508, 23.342], [1.125, 9.512, 21.753], [10.251, 4.36, 19.963], [4.068, 4.186, 16.294], [6.244, 9.509, 19.631], [7.791, 7.758, 22.239], [2.825, 1.577, 13.833], [5.128, 6.006, 23.341], [3.982, 0.758, 23.764], [10.001, 2.666, 18.135], [6.424, 7.756, 23.711], [4.852, 9.509, 18.099], [1.127, 6.01, 21.753], [6.376, 9.51, 21.755], [10.278, 7.864, 19.413], [1.172, 4.258, 23.708], [8.901, 2.508, 21.95], [8.904, 6.008, 21.948], [0.919, 2.541, 19.614], [7.788, 9.673, 14.482], [4.813, 2.332, 18.049], [4.99, 4.285, 19.713], [6.175, 6.012, 19.624], [7.449, 2.61, 18.057], [2.28, 0.751, 20.11], [9.232, 4.258, 23.761], [0.928, 6.024, 19.514], [6.373, 2.509, 21.755], [3.984, 7.759, 23.763], [6.722, 4.563, 15.743], [9.843, 8.513, 16.567], [1.122, 2.507, 21.75], [10.377, 2.507, 23.338], [3.981, 4.259, 23.766], [2.698, 8.99, 14.29], [6.423, 4.257, 23.711], [10.38, 9.507, 23.342], [7.55, 0.915, 20.083], [10.376, 6.007, 23.338], [1.175, 0.759, 23.71], [8.839, 4.292, 18.546], [2.54, 4.258, 22.237], [3.654, 9.509, 21.951], [3.541, 4.176, 18.296], [6.376, 6.008, 21.754], [7.524, 7.692, 20.032], [2.304, 7.691, 20.099], [2.247, 4.283, 20.047], [9.234, 0.76, 23.766], [5.127, 9.508, 23.34], [7.79, 0.758, 22.24], [7.107, 6.897, 14.366], [1.005, 9.437, 19.693], [8.638, 7.677, 18.094], [2.31, 2.532, 18.216], [3.651, 2.509, 21.952], [3.654, 6.007, 21.951], [6.113, 2.483, 19.658], [6.424, 0.76, 23.712], [2.54, 0.757, 22.236], [3.641, 7.774, 18.416], [5.041, 0.714, 19.952], [8.902, 9.508, 21.957], [2.542, 7.758, 22.237], [5.0, 7.718, 19.876], [9.233, 7.755, 23.765], [1.174, 7.759, 23.709], [7.79, 4.258, 22.237], [7.512, 4.235, 20.124], [3.562, 0.696, 18.474], [8.743, 0.988, 18.299], [5.22, 5.578, 15.824], [7.024, 8.056, 16.663], [0.951, 2.193, 13.496], [5.408, 8.098, 13.104], [9.563, 9.78, 15.195], [8.849, 0.631, 16.347], [3.088, 0.652, 16.475], [4.552, 7.616, 15.607], [6.3, 8.596, 15.082], [2.401, 6.011, 18.118], [10.04, 5.834, 17.821], [4.513, 5.658, 14.052], [5.277, 10.397, 14.951], [10.245, 5.873, 15.086], [2.775, 7.423, 11.936], [2.3, 9.38, 18.202], [3.409, 0.108, 14.801], [10.56, 3.39, 14.476], [9.885, 8.204, 13.876], [6.116, 2.288, 15.957], [3.329, 7.189, 13.792], [0.403, 0.449, 14.486], [4.934, 6.13, 17.826], [10.351, 0.563, 19.441], [7.566, 5.913, 18.175]]}, "run_times": ["melt and quench of 2 cells with the learned potential PET-MAD, 64 runs (169 atoms): 2,132 to 3,980 s each on 4 vCPUs (AMD EPYC, Intel Xeon).", "r²SCAN relaxation, 128 runs (169 atoms): 130 to 752 s each on 16 vCPUs (AMD EPYC, Intel Xeon).", "HSE06 single point, 4 runs (169 atoms): 419 to 652 s each on 16 vCPUs (AMD EPYC)."]}